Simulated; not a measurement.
{"formula": "W2NiP3", "space_group": "C2/m", "property": "orbital make-up of the electronic states", "method": {"name": "r²SCAN, with Löwdin's projections of the states", "program": "our DFT code", "known_error": "In our tests on 61 crystals, our DFT code and VASP agreed within 0.05 eV on a centre and 1 point on a share nine times in ten, but another choice of orbitals often changes a share by 10 to 60% of itself, and typically moves a centre by 0.1 eV, or by 0.3 for an early metal's d and 0.7 for a metal's p."}, "notes": ["Our DFT code projects the states on free atoms' orbitals, made orthogonal by Löwdin's method, and our own script averages over energy, so counts and shares are approximate.", "A shell's centre is the mean energy of the middle 80% of its filled states, over all its element's atoms, and its marks are the means around their 10% and 90% points. Its count includes its share of the bonds, so a formally empty shell has one too.", "Energies are from the Fermi level, and states are counted down to −12 eV, or −17 for W 5d and P 3p. A shell may have gaps between its marks, so its centre is a mean and needn't be a level. Weight in a distant band can pull a mark far out, and the centre too.", "Densities of states are of both spins, and are converged to about 5%, except beside narrow peaks and in dips. Those at the Fermi level are averaged over about 0.1 eV, so beside a steep edge they take in its tail.", "The rest of the states lies in shells that aren't named, such as most elements' outer s, or in no orbital, as between the atoms. Most metals' empty p shells aren't projected on, so their neighbours' counts and shares take in part of that weight.", "These states are calculated without spin–orbit coupling, which would split W 5d."], "structure": {"cell": {"a": 12.58, "b": 3.267, "c": 8.472, "beta": 105.17}, "sites": [["W", "4i", 0.1747, 0, 0.8753], ["W", "4i", 0.3226, 0, 0.6314], ["Ni", "2a", 0, 0, 0], ["Ni", "2d", 0, 0.5, 0.5], ["P", "4i", 0.0192, 0, 0.3101], ["P", "4i", 0.3185, 0, 0.3448], ["P", "4i", 0.3746, 0, 0.9368]], "relaxed_in": "r²SCAN", "starting_structure": "a calculated one from the Materials Project"}, "values": {"filled_shells": {"W 5d": {"electrons_per_atom": 5.2, "centre_eV": -3.54, "lower_mark_eV": -8.4, "upper_mark_eV": -0.8}, "Ni 3d": {"electrons_per_atom": 8.8, "centre_eV": -2.61, "lower_mark_eV": -4.9, "upper_mark_eV": -1.0}, "P 3p": {"electrons_per_atom": 3.6, "centre_eV": -4.89, "lower_mark_eV": -7.5, "upper_mark_eV": -2.0}}, "states_at_the_fermi_level_per_eV_per_atom": 0.37, "mean_states_per_eV_per_atom_in_ranges_from_the_fermi_level": {"−1.5 to 0 eV": 0.53, "−0.3 to 0 eV": 0.4, "0 to 0.3 eV": 0.43, "0 to 1.5 eV": 0.41}, "shares_at_the_fermi_level_percent": {"W 5d": 50, "P 3p": 22, "Ni 3d": 20, "the rest": 8}, "states_at_the_fermi_level_per_eV_per_atom_of_its_element": {"W 5d": 0.56, "Ni 3d": 0.45, "P 3p": 0.17}}, "ground_state": {"method": "r²SCAN", "program": "our DFT code", "energy_above_hull_meV_per_atom": 45, "magnetic_order": "none"}, "notes_on_the_results": {"notes": ["Within 1.5 eV of the Fermi level the density of states, per eV and atom and averaged over about 0.1 eV, is highest (0.71) at the lower end of that range. Within 1.5 eV of the Fermi level it is lowest (0.32) at +0.50 eV."]}, "run_times": {"this_property": ["Our DFT code, r²SCAN single point with density of states (12 atoms, 605 k-points, 3,528-point k-mesh for the density of states): 75 s on 16 vCPUs (Intel Xeon)."]}}